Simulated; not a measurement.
{"formula": "TbPO4", "space_group": "I4_1/amd", "property": "how the gap and the moments change with volume and pressure", "method": {"name": "a calculation under pressure, starting from the crystal as relaxed in rev-vdW-DF2", "program": "VASP 6.6.1", "run_in": "rev-vdW-DF2", "as_run": ["VASP calculated the response to pressure, in rev-vdW-DF2."], "in_general": "The crystal is held at 2% less and more volume, or 1% if its gap is narrow, with its shape and atoms relaxed, in the ground state's own method and magnetic order. The gap is that method's own, and not a hybrid's. No slope counts where the two sides differ widely, as when another band edge or spin state takes over. Our DFT code or VASP gives each cell's forces, stress, moments and levels. Our DFT code relaxes the atoms, and our own scripts do so for VASP, whose stress they correct for its cutoff. They also choose the cells and take differences.", "caveats": ["Our PAW files hold the 4f electrons of Tb in the core, as those of a trivalent ion, so its 4f moments and levels are left out unless a method treats that shell by name."]}, "values": {"gap's_slope_with_the_logarithm_of_the_volume_in_eV": -7.53, "gap's_slope_with_pressure_in_meV_per_GPa": 52.2, "least_direct_gap's_slope_with_the_logarithm_of_the_volume_in_eV": -7.53, "growth_of_the_moments_for_1%_more_volume_in_%": null, "bulk_modulus_under_hydrostatic_pressure_in_GPa": 144}, "structure": {"origin_choice": 2, "cell": {"a": 6.934, "c": 6.07}, "sites": [["Tb", "4a", 0, 0.75, 0.125], ["P", "4b", 0, 0.25, 0.375], ["O", "16h", 0, 0.075, 0.2155]], "relaxed_in": "rev-vdW-DF2", "starting_structure": "a measured one from the Crystallography Open Database"}, "notes_on_the_results": {"notes": ["VASP calculated the response to pressure, in rev-vdW-DF2.", "Under pressure: with 2% less and more volume (steps of 0.02 in ln V), and the shape and atoms relaxed, the pressure changes by +3.06 and −2.71 GPa, which is a bulk modulus of 144 GPa. Each 1% of volume changes a by 0.41% and c by 0.17%.", "The rev-vdW-DF2 gap changes by +152 meV when squeezed and by −149 meV when stretched, so dE/d ln V is −7.53 eV and dE/dP is 52.2 meV per GPa.", "The gap stays direct, so the least direct gap has the same slope."]}, "run_times": {"this_calculation": ["The learned potential PET-OMat, finite-difference Hessian to precondition DFT's relaxation, 5 runs (12 atoms): 8 to 11 s each on 4 vCPUs (Intel Xeon), summing to 47 s.", "VASP, rev-vdW-DF2 relaxation in a fixed cell, 5 runs (12 atoms, 256 k-points): from 86 s to 2.8 min (both of those: 2 steps) on 16 vCPUs, summing to 10 min.", "VASP, rev-vdW-DF2 single point with band energies, 3 runs (12 atoms, 4×4×4 k-mesh, bands at 38 k-points): 52 to 81 s each on 16 vCPUs, summing to 3.1 min.", "Together these used 3.7 vCPU-hours."]}}